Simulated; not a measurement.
{"formula": "GdPt3", "space_group": "Pm-3m", "property": "magnetic ground state among collinear orders", "method": {"name": "r²SCAN", "program": "dft", "known_error": "On compounds whose moments are Gd's in our tests, it told rightly whether a magnet has a net moment or is an antiferromagnet in 74 of 88, and gave a net moment to 14 of the 68 antiferromagnets. Its competing phases and elements may have used one too. Put on one zero, their energies agreed within 0.13 meV per atom in nine of ten, but about one magnetic run in fifty ended in another state."}, "notes": ["The moments are spins alone, and a site's is that within a sphere whose radius is about 0.4 of its atom's shortest bond.", "The values with spin–orbit coupling rest on a further run, with no atom moved and the spins started along c. All the others leave it out.", "r²SCAN can choose the wrong magnetic order in a metal."], "caution": "Some of these results are doubtful; see the notes after them.", "structure": {"cell": {"a": 4.119}, "sites": [["Gd", "1a", 0, 0, 0], ["Pt", "3c", 0, 0.5, 0.5]], "relaxed_in": "r²SCAN", "starting_structure": "a measured one from the Crystallography Open Database"}, "values": {"magnetic_order": "antiferromagnetic", "kind_of_order_is_decided_in_this_method": true, "net_moment_μB_per_formula_unit": 0.0, "site_moments_μB": {"Gd": [7.01, -7.01]}, "with_spin_orbit": {"sizes_of_spin_moments_μB": {"Gd": 6.97}}, "without_it_on_the_same_k_points": {"sizes_of_spin_moments_μB": {"Gd": 7.0}}, "list_of_orders": [{"order": "parallel spins", "energy_meV_per_magnetic_atom": 0}, {"order": "the ground state's order (spins opposed in all of the Gd–Gd pairs at 4.12 Å)", "energy_meV_per_magnetic_atom": 0.3}, {"order": "spins opposed in half of the Gd–Gd pairs at 4.12 Å", "energy_meV_per_magnetic_atom": 4.1}, {"order": "spins opposed in 2/3 of the Gd–Gd pairs at 4.12 Å", "energy_meV_per_magnetic_atom": 6.8}]}, "ground_state": {"method": "r²SCAN", "program": "dft", "energy_above_hull_meV_per_atom": 0}, "notes_on_the_results": {"notes": ["By their coarse meshes of k-points, the list's energies can be several meV off.", "Spins are opposed in all of the Gd–Gd pairs at 4.12 Å and in none at 5.83 Å. The spins form alternating (111) layers, 2.4 Å apart.", "This is the lowest state found from five collinear starts. The list's distances and energies, per Gd, are from rougher runs with fewer k-points, on the structure relaxed from parallel spins. With the full k-points, and relaxed only where that promised a gain, this state lies 4.7 meV per Gd below parallel spins. Relaxing this order promised next to no gain, so its structure is the one to which the parallel start relaxed. The list leaves out further states, from +9.8 up.", "By our own fit to the orders' energies, the couplings compete. So a non-collinear order, which this search leaves out, may be lower."]}}